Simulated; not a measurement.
{"formula": "CePu2H8", "space_group": "Immm", "property": "magnetic ground state among collinear orders", "method": {"name": "r²SCAN", "program": "dft", "known_error": "On compounds of Ce, Yb and the actinides in our tests, it told rightly whether a magnet has a net moment or is an antiferromagnet in 29 of 41, and gave moments to 30 of 43 that have no magnetic order."}, "notes": ["The moments are spins alone, and a site's is that within a sphere whose radius is about 0.4 of its atom's shortest bond.", "The values with spin–orbit coupling rest on a further run, with no atom moved and the spins started along c. All the others leave it out. A small change in Ce's spin doesn't show that the coupling matters little.", "r²SCAN leaves the 4f electron of trivalent Ce at the Fermi level, which can make an insulator a metal. A partly filled 4f shell has several states in r²SCAN, and a calculation can end in one that is up to 0.1 eV per atom above the lowest.", "A partly filled 5f shell has several states in r²SCAN, and a calculation can end in one that is up to 0.1 eV per atom above the lowest, with another gap and another ranking of the magnetic orders. In our tests, r²SCAN's volumes for metals with moments on plutonium ran from 6% too small to 10% too large.", "The moments on plutonium are the spins alone, without the orbital moment, which opposes the spin and is usually as large or larger. The real moments on plutonium, and their order, may be quite different, and in many such metals they vanish. With five 5f electrons plutonium's real moment is about 1 μB at most, and with six it is zero, so a larger spin here doesn't mean a larger real moment.", "The fillings of the 5f orbitals in these states weren't compared, so some of the difference between them may not be a coupling of the spins.", "DFT can miss strong correlation in the 5f bands of plutonium, so the real states at the Fermi level may be quite different.", "r²SCAN can give a metal moments that are too large, or that the real one lacks, and can choose the wrong order.", "The moment on Ce is the spin alone, without the orbital moment, which opposes the spin and is usually larger."], "caution": "Some of these results are doubtful; see the notes after them.", "structure": {"cell": {"a": 3.796, "b": 5.425, "c": 11.376}, "sites": [["Ce", "2a", 0, 0, 0], ["Pu", "4i", 0, 0, 0.3234], ["H", "4h", 0, 0.2194, 0.5], ["H", "4j", 0.5, 0, 0.1672], ["H", "8l", 0, 0.267, 0.16]], "relaxed_in": "r²SCAN", "starting_structure": "a calculated one from the Alexandria database"}, "values": {"magnetic_order": "antiferromagnetic", "kind_of_order_is_decided_in_this_method": true, "net_moment_μB_per_formula_unit": 0.0, "site_moments_μB": {"Ce": [0.93, -0.93], "Pu": [4.43, -4.43]}, "with_spin_orbit": {"sizes_of_spin_moments_μB": {"Ce": 0.92, "Pu": 4.24}}, "without_it_on_the_same_k_points": {"sizes_of_spin_moments_μB": {"Ce": 0.93, "Pu": 4.43}}}, "ground_state": {"method": "r²SCAN", "program": "dft", "energy_above_hull_meV_per_atom": 2}, "notes_on_the_results": {"notes": ["By their coarse meshes of k-points, the list's energies can be several meV off.", "Pu spins are parallel out to 3.80 Å, and opposed in all of the Pu–Pu pairs at 4.02 Å and in none at 5.42 Å. Ce spins are parallel out to 5.42 Å, and opposed in all of the Ce–Ce pairs at 6.58 Å and in none at 6.62 Å. The spins form (001) layers 1.7 to 2.0 Å apart, three up and three down.", "This is the lowest state found from 14 collinear starts. The list's distances and energies, per Ce or Pu atom, are from rougher runs with fewer k-points, on the structure to which parallel spins first relaxed. With the full k-points, this state lies 33 meV per Ce or Pu atom below parallel spins. The list leaves out further states, from −17.3 up.", "Parallel spins gain 19.2 meV per Ce or Pu atom by a distortion that changes the crystal's symmetry, to which an opposed order led, and the comparison allows for that. Much of that gain may come from another filling of the f orbitals, and not from the atoms' moves.", "Spin–orbit coupling takes the ground state's density of states at the Fermi level from 0.26 to 0.47 per eV per atom."]}}